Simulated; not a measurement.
{"formula": "KUO2(NO3)3", "space_group": "C2/c", "property": "elastic stiffness", "method": {"name": "r²SCAN, from the stresses under strains of about 1% with the atoms relaxed, at 0 K", "program": "dft", "known_error": "In our tests of r²SCAN on semiconductors and insulators without moments, the bulk modulus was typically 6% from the measured one (167 crystals), and the shear modulus 4%, mostly too high (57)."}, "notes": ["The constants are the independent ones, in Voigt's notation, with x along a and y in the plane of a and b.", "The first three moduli are a polycrystal's, as Hill's means of Reuss's and Voigt's bounds, and they give the sound speeds and the Debye temperature. The hydrostatic bulk modulus is a single crystal's, in the limit of zero pressure. The minimum conductivity is Cahill's estimate of what vibrations alone would carry in the same solid fully disordered, at high temperature, and isn't the crystal's.", "An elastically stable crystal can still have unstable vibrations.", "The values leave out spin–orbit coupling.", "The remaining notes are on the crystal's structure and ground state.", "Where empty 5f levels set the gap, that in r²SCAN can be far narrower than a hybrid functional's, and we haven't tested it against measurement.", "With spin–orbit coupling a gap in r²SCAN is usually too narrow, so it needn't be nearer the real one than the gap without."], "caution": "Some of these results are doubtful; see the notes after them.", "structure": {"cell": {"a": 13.427, "b": 9.836, "c": 7.776, "beta": 115.69}, "sites": [["K", "4c", 0.25, 0.25, 0], ["U", "4e", 0, 0.2299, 0.25], ["N", "4e", 0, 0.5244, 0.25], ["N", "8f", 0.164, 0.0768, 0.5698], ["O", "4e", 0, 0.6474, 0.25], ["O", "8f", 0.0682, 0.455, 0.3902], ["O", "8f", 0.0971, 0.019, 0.4162], ["O", "8f", 0.0981, 0.2313, 0.1552], ["O", "8f", 0.1484, 0.2041, 0.5799], ["O", "8f", 0.2372, 0.0158, 0.6972]], "relaxed_in": "r²SCAN", "starting_structure": "a calculated one from the Materials Project"}, "values": {"bulk_modulus_GPa": 14.4, "shear_modulus_GPa": 4.7, "young_modulus_GPa": 12.6, "poisson_ratio": 0.35, "elastically_stable": true, "elastic_constants_GPa": {"C11": 31.8, "C12": 9.3, "C13": 10.3, "C22": 15.9, "C23": 13.0, "C33": 25.7, "C44": 4.3, "C55": 7.5, "C66": 3.9, "C15": -5.6, "C25": -1.5, "C35": 2.1, "C46": -2.5}, "density_g_per_cm3": 3.55, "hydrostatic_bulk_modulus_GPa": 13.5, "bulk_modulus_bounds_GPa": [13.5, 15.4], "shear_modulus_bounds_GPa": [3.5, 5.9], "universal_anisotropy_index": 3.6, "bulk_over_shear_modulus": 3.09, "young_moduli_along_x_y_z_GPa": [21.6, 8.3, 12.6], "linear_compressibilities_along_x_y_z_per_TPa": [19.7, 50.9, 3.28], "longitudinal_sound_speed_km_per_s": 2.41, "transverse_sound_speed_km_per_s": 1.15, "mean_sound_speed_km_per_s": 1.29, "debye_temperature_K": 158, "minimum_lattice_thermal_conductivity_W_per_m_K": 0.44}, "ground_state": {"method": "r²SCAN", "program": "dft", "energy_above_hull_meV_per_atom": 0, "magnetic_order": "none"}, "notes_on_the_results": {"notes": ["The crystal is so anisotropic that its polycrystal's shear modulus, and what follows from that, is only a rough guide."]}, "run_times": {"this_property": ["r²SCAN relaxation in a fixed cell for the elastic constants, 9 runs (32 atoms, 45 k-points): from 14 s (1 step) to 67 s (7 steps) on 16 vCPUs (AMD EPYC), summing to 5.6 min."]}}